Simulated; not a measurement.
{"formula": "La3NiPd", "space_group": "C2/m", "property": "surface energy and work function", "of": {"face": "(1 0 0)", "termination": "La, with Pd at 0.66 Å beneath it as cut"}, "method": {"name": "r²SCAN on a slab", "program": "dft", "known_error": "In our r²SCAN tests on four faces of Fe and Ni, work functions were 0.25 to 1.0 eV too low, and Fe's mean surface energy matched measurement; other magnets' are untested."}, "notes": ["The slab was started in the crystal's magnetic order, and no other was tried at the face.", "The surface stress is rough: in our test on one face of a metal, it went from 0.8 to 1.9 N/m with the mesh and the thickness.", "The cut breaks 17.6 La–La (3.57 to 3.84 Å), 11.7 La–Pd (3.31 Å) and 2.9 Pd–Pd (3.14 Å) bonds per nm², for the two new faces together.", "The slab is bare and stoichiometric. A learned potential (PET-OMat) chose its cut and starting positions, from which r²SCAN relaxed it. A reconstruction may have been missed, and no other thickness was tried."], "caution": "The crystal's structure or ground state is in some doubt; see the notes after the results.", "values": {"surface_energy_J_per_m2": 0.58, "work_function_eV": 2.7, "tensile_surface_stress_averaged_over_directions_N_per_m": 0.3, "outer_atoms_move_out_from_slab_middle_A": {"La": -0.11}}, "structure": {"cell": {"a": 16.105, "b": 4.044, "c": 8.452, "beta": 96.77}, "sites": [["La", "4i", 0.0527, 0, 0.3188], ["La", "4i", 0.2308, 0, 0.6968], ["La", "4i", 0.3939, 0, 0.0411], ["Ni", "4i", 0.214, 0, 0.0688], ["Pd", "4i", 0.4061, 0, 0.4246]], "relaxed_in": "r²SCAN", "starting_structure": "a calculated one from the Alexandria database", "slab": {"atoms": 20, "thickness_A": 16.0, "surface_cell": {"a": 4.04, "b": 8.45, "gamma": 90.0}}}, "ground_state": {"method": "r²SCAN", "program": "dft", "energy_above_hull_meV_per_atom": 29, "magnetic_order": "ferromagnetic", "kind_of_order_is_decided_in_this_method": false}, "notes_on_the_results": {"notes": ["The remaining notes are on the crystal's structure and ground state.", "The magnetic order is undecided, since a rougher run with opposed spins, which are slight within the atomic spheres, ended near or below parallel spins and wasn't followed up. DFT often gives a metal weak moments that the real one lacks, so this one's may not be real."]}, "run_times": {"this_property": ["The learned potential PET-OMat, first guess at the structure, which DFT may not use (10 atoms): 9 s on 4 vCPUs (AMD EPYC).", "The learned potential PET-OMat, screening and relaxations of candidate slabs, 3 runs (at most 96 atoms): from 40 s (1 face) to 4.6 min (14 faces) on 16 vCPUs (AMD EPYC), summing to 6.0 min.", "r²SCAN relaxation in a fixed cell, 4 runs (20 atoms, spin-polarised, cell with vacuum): from 1.9 min (45 k-points, 5 steps) to 16 min (45 k-points, 9 steps) on 16 vCPUs, summing to 26 min.", "r²SCAN single point, 7 runs (spin-polarised): from 93 s to 7.2 min (both of those: 20 atoms, 98 k-points, cell with vacuum) on 16 vCPUs, summing to 27 min.", "Together these used 15 vCPU-hours.", "These runs were for 4 cuts of its faces together."]}}